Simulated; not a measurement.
{"material": "amorphous Hf₆₅Zr₃₅ oxynitride with 39% N", "nominal_atomic_percent": {"Hf": 24.31, "N": 24.41, "O": 38.18, "Zr": 13.09}, "how_its_cells_were_made": "The learned potential PET-MAD-S 1.6 cooled 6 melts of about 98 atoms (starting temperature 4400 to 4500 K) at 98 to 290 K/ps, with its pressure corrected to DFT's, to 45% of their starting temperature, and then to 300 K in a few ps. VASP, in r²SCAN+rVV10 without spin, then relaxed each glass's atoms and volume at 0 K. Springs kept the hot anions from pairing. So fast a quench leaves more disorder than a real glass has, and the composition may really crystallise or unmix.", "cells": 6, "density": {"method": "The volume that VASP's r²SCAN+rVV10 gave after the learned potential's quench.", "known_error": "It was 4% from the measured density (root mean square) in 45 oxide glasses and dense films.", "g_per_cm3": 8.37}, "thermal_conductivity": {"method": "Calculated by the harmonic theory of Allen and Feldman, in r²SCAN+rVV10 without spin, by our plane-wave PAW DFT code. That relaxed each cell's atoms again at its volume, to 0.003 eV/Å, and found its force constants by perturbation theory, at 500 eV and Γ. They were interpolated to 4×4×4 wavevectors, with the long-ranged forces of the Born charges. A mode's diffusivity sums its couplings to the others by the heat flux, and we gave that sum's delta function a Gaussian's standard deviation of 1.1 to 1.2 meV, which is four spacings of the lower half of the modes. The modes have Bose–Einstein statistics, and the structure is frozen at every temperature. Anharmonicity, the long free paths of sound waves, any electrons' heat and a film's interfaces are left out.", "known_error": "It usually reads low, and it failed its check on films. For about 55 bulk oxide glasses at room temperature, it gave a median 0.8 of the measured value, and 0.65 to 1.1 for eight in ten. About a quarter of those were measured as diffusivities, which we multiplied by our own heat capacities. For 19 oxide and nitride films the median was 0.8 too, but that range was 0.5 to 1.6, and it predicted the changes between one laboratory's films no better than assuming none. In–Zn and In–Ga–Zn oxides read 0.45 to 0.75, and no oxide of Hf or Zr could be checked. Other temperatures are nearly unchecked, and the cold values can be much lower still, as Si₃N₄'s was at 100 K.", "numerical_tests": "In tests on three to fourteen oxide cells each, other k-points, a higher cutoff or HSE06 moved the value at 300 K by under 2%. Twice the atoms moved Al₂O₃'s by 2%, and SiO₂'s by −1 ± 8%. VASP's force constants, with our own sum, agreed within 3% in two cells.", "cautions": ["Some of these results are doubtful; see the notes after them."], "at_300_k_w_per_m_k": 0.845, "its_standard_error_over_the_cells": 0.01, "by_cell_at_300_k_w_per_m_k": {"1": 0.846, "2": 0.853, "3": 0.905, "4": 0.809, "5": 0.818, "6": 0.839}, "thermal_diffusivity_at_300_k_mm2_per_s": 0.347, "by_temperature_w_per_m_k": {"100 K": 0.417, "150 K": 0.574, "200 K": 0.694, "250 K": 0.782, "300 K": 0.845, "400 K": 0.924, "500 K": 0.968, "600 K": 0.994}, "notes_on_the_results": {"cautions": ["In cell 2, some interpolated modes away from Γ are imaginary, and are left out."]}}, "minimum_thermal_conductivity": {"method": "Cahill and Pohl's formula, for comparison, with the speeds of sound from Voigt's averages of VASP's r²SCAN+rVV10 elastic constants. For those a learned potential proposed how the ions follow a strain.", "known_error": "For about 75 oxides and nitrides, the value at 300 K was a median 1.0 times the measured one, and 0.7 to 1.6 for eight in ten. Such cells' Young's moduli average about a fifth under the measured ones, so the speeds are probably a tenth low.", "longitudinal_and_transverse_speeds_km_per_s": [5.21, 2.71], "at_300_k_w_per_m_k": 0.96, "at_high_temperature_w_per_m_k": 1.1}, "thermodynamics": {"method": "Our harmonic sums over the same r²SCAN+rVV10 modes of our DFT code, at constant volume.", "known_error": "They weren't checked against measurements. They leave out anharmonicity, expansion, the glass transition and the configurational entropy.", "heat_capacity_j_per_g_k": {"100 K": 0.123, "150 K": 0.182, "200 K": 0.229, "250 K": 0.265, "300 K": 0.291, "400 K": 0.324, "500 K": 0.343, "600 K": 0.354}, "vibrational_entropy_at_300_k_j_per_k_and_mole_of_atoms": 20.1, "zero_point_energy_mev_per_atom": 67.8}, "vibrations": {"method": "Our sums over the same harmonic r²SCAN+rVV10 modes and Allen–Feldman diffusivities of our DFT code, with the cells pooled. A participation ratio is 1 where all atoms share a mode's energy equally.", "known_error": "They weren't checked against measurements. In four cells of various glasses, VASP's wavenumbers agreed within about 5 cm⁻¹ (root mean square). So small a cell describes the lowest band poorly, and overstates a localised mode's participation ratio.", "columns": ["per cent of the modes", "their mean diffusivity in mm²/s", "per cent of the conductivity at 300 K", "their mean participation ratio at Γ", "per cent of the infrared intensity at Γ, by the Born charges of every cell"], "by_wavenumber_per_cm": {"0 to 50": [1.7, 0.965, 6.1, 0.17, 0.1], "50 to 100": [7.9, 0.487, 14.4, 0.24, 0.7], "100 to 150": [10.7, 0.391, 15.5, 0.26, 1.4], "150 to 200": [9.2, 0.363, 11.9, 0.32, 2.6], "200 to 250": [8.3, 0.293, 8.3, 0.33, 5.4], "250 to 300": [7.2, 0.252, 6.0, 0.33, 8.6], "300 to 350": [6.2, 0.275, 5.3, 0.33, 14.2], "350 to 400": [6.3, 0.321, 5.9, 0.32, 16.8], "400 to 450": [7.0, 0.33, 6.3, 0.31, 13.8], "450 to 500": [7.1, 0.334, 5.9, 0.32, 11.6], "500 to 550": [6.8, 0.299, 4.7, 0.3, 9.2], "550 to 600": [5.6, 0.288, 3.4, 0.28, 5.4], "600 to 650": [4.0, 0.275, 2.1, 0.26, 3.6], "650 to 700": [3.7, 0.291, 1.8, 0.27, 1.9], "700 to 750": [3.6, 0.258, 1.4, 0.23, 1.7], "750 to 800": [2.9, 0.185, 0.7, 0.16, 1.6], "800 to 850": [1.6, 0.11, 0.2, 0.07, 0.8], "850 to 900": [0.4, 0.073, 0.0, 0.04, 0.5], "900 to 950": [0.1, 0.029, 0.0, 0.01, 0.1]}}, "dielectric_response": {"method": "Perturbation theory in r²SCAN+rVV10 by our DFT code, on a shifted 2×2×2 mesh, with the ions' part from the harmonic modes at Γ. One soft mode can dominate that part in a cell, so these are medians over every cell.", "known_error": "These weren't themselves checked against measurements. In 356 oxide cells both constants were a median 2% above those of a method in VASP, whose static constant erred by about 25% against measured oxides. That one was 1.6 to 1.8 times too high for five of nine films with much La or Zr, and only 0.4 to 0.6 of the four highest measured constants, those of Nb₂O₅, SrTa₂O₆, LaLuO₃ and a bismuth borate.", "electronic_dielectric_constant": 5.83, "static_dielectric_constant": 26.0, "mean_born_charges_e": {"Hf": 4.91, "N": -3.36, "O": -2.71, "Zr": 5.04}}, "notes_on_the_results": {"remarks": ["2 of the 6 melts showed Bragg peaks at first, and ended amorphous only when cooled again, faster."]}, "run_times": ["r²SCAN+rVV10 relaxation, perturbation theory with a field and Allen–Feldman sums in our DFT code, 6 runs (96 to 99 atoms): 752 to 944 s each on 16 vCPUs (AMD EPYC)."]}